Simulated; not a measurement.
{"formula": "Mg2ScCr3S8", "space_group": "R-3m", "property": "magnetic ordering temperature, exchange couplings and magnons", "method": {"name": "r²SCAN fit to collinear orders' energies, with a classical Monte Carlo", "program": "The DFT code and UppASD 6.0.2", "known_error": "On insulators in our tests, it came within a quarter of the measured ordering temperature for 8 of 17, and was mostly too high."}, "notes": ["The couplings are from the energies of collinear orders, with the relaxed crystal held. 14 runs were made, in cells of up to 28 atoms. The k-meshes have 24 to 50 points.", "The magnons are from linear spin-wave theory without anisotropy.", "The Curie–Weiss temperature is much rougher than an ordering temperature, and can have the wrong sign where couplings compete.", "A coupling's neighbours are the number of such pairs that an atom of its first site has, on average.", "With the same couplings, quantum spins S would have mean-field and Curie–Weiss temperatures (S + 1)/S times as large as these classical ones.", "For Cr, Mn, Fe and Ni, r²SCAN's couplings are about 1.2 to 2.2 times too strong (judging by Alaei et al., arXiv:2504.15764). Classical spins order too low, which partly hides that in the temperature.", "The remaining notes are on the crystal's structure and ground state.", "r²SCAN can choose the wrong magnetic order, or give one to a crystal that really has none."], "caution": "The crystal's structure or ground state is in some doubt; see the notes after the results.", "structure": {"cell": {"a": 7.28, "c": 17.864}, "sites": [["Mg", "6c", 0, 0, 0.3756], ["Sc", "3a", 0, 0, 0], ["Cr", "9d", 0.5, 0, 0.5], ["S", "6c", 0, 0, 0.2374], ["S", "18h", 0.1549, 0.8451, 0.0919]], "relaxed_in": "r²SCAN", "starting_structure": "a calculated one from the Materials Project"}, "values": {"neel_temperature_K": 70, "mean_field_temperature_K": 140, "curie_weiss_temperature_K": 120, "model_keeps_the_order": true, "magnon_bandwidth_meV": 41, "fastest_magnon_speed_km_per_s": 1.8, "slowest_magnon_speed_km_per_s": 1.5, "mean_spins_with_what_they_induce_μB": {"Cr": 3.0}, "chief_couplings": [{"pair": "Cr–Cr", "distance_Å": 3.64, "neighbours": 4, "spins": "parallel", "J_meV": 9.9}, {"pair": "Cr–Cr", "distance_Å": 6.31, "neighbours": 4, "spins": "opposed", "J_meV": 0.14}, {"pair": "Cr–Cr", "distance_Å": 7.28, "neighbours": 6, "spins": "33% opposed", "J_meV": -1.1}, {"pair": "Cr–Cr", "distance_Å": 7.28, "neighbours": 2, "spins": "parallel", "J_meV": -0.6}, {"pair": "Cr–Cr", "distance_Å": 7.28, "neighbours": 4, "spins": "opposed", "J_meV": -0.3}]}, "ground_state": {"method": "r²SCAN", "program": "dft", "energy_above_hull_meV_per_atom": 21, "magnetic_order": "antiferromagnetic"}, "notes_on_the_results": {"notes": ["They are fitted to E = −Σ J e·e over pairs of unit vectors, so a positive J favours parallel spins. There are 7 couplings, out to 7.3 Å, which take in those of longer bonds. Of the couplings, 1 is too small to tell from none, and taken as none. The fit misses the energies by 0.20 meV per spin, where those energies span 29 meV per spin.", "All of one atom's couplings add up to: Cr +36.1 meV. In such a sum each counts as positive where it favours this order. In the model, parallel spins lie 2.5 meV per spin above this order, with the structure held.", "In the model this order is stable against every small turn, so no spiral, canting or other order lies lower.", "The remaining notes are on the crystal's structure and ground state.", "Without a U, the gap in r²SCAN of a compound with moments on an open d shell can be several times too narrow."]}, "run_times": {"this_property": ["r²SCAN single point, 4 runs (spin-polarised): from 13 s (14 atoms, 50 k-points) to 20 s (28 atoms, 25 k-points) on 4 vCPUs (AMD EPYC), summing to 70 s.", "r²SCAN single point, 10 runs (28 atoms, spin-polarised): from 11 s to 19 s (both of those: 24 k-points) on 16 vCPUs (AMD EPYC), summing to 2.5 min.", "UppASD, classical Heisenberg Monte Carlo temperature scan with the model's ground state and spin waves (6 spins and 60 couplings per cell, supercells of some thousands of spins): 15 s on 16 vCPUs (Intel Xeon).", "Together these used 48 vCPU-minutes."]}}